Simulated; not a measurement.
{"formula": "KTlSiF6", "space_group": "P312", "property": "refractive index and optical absorption", "method": {"name": "r²SCAN with spin–orbit coupling, by independent particles, with the shift that would give HSE06's gap without the coupling, and without excitons, local fields or phonons", "program": "dft", "known_error": "In our tests it missed 15 measured gaps of compounds of Tl, Pb or Bi by 0.4 eV on average, mostly too low, and eight refractive indices were 4% too high."}, "notes": ["Each transition is smeared by 0.1 eV, which limits how well an onset is placed.", "In our tests on five halides of Tl or Pb, HSE06's gap with the coupling was 0.4 to 1.0 eV narrower than the measured one.", "The remaining notes are on the crystal's structure and ground state.", "Without spin–orbit coupling, the gap in r²SCAN of a halide of Tl or Pb is typically about 10% too narrow.", "With spin–orbit coupling a gap in r²SCAN is usually too narrow, so it needn't be nearer the real one than the gap without."], "values": {"refractive_index_at_long_wavelengths": 1.47, "electronic_permittivity": 2.16, "refractive_index_at_589_nm": 1.48, "refractive_index_at_589_nm_by_polarisation": {"across c": 1.49, "along c": 1.48}, "birefringence_at_long_wavelengths": 0.008, "birefringence_at_589_nm": 0.008, "abbe_number": 49, "onset_of_direct_absorption_at_1_per_μm_eV": 6.39, "onset_above_band_gap_eV": 0.0, "onset_of_direct_absorption_at_10_per_μm_eV": 6.72, "direct_absorption_at_589_nm_per_μm": 0, "efficiency_of_an_ideal_solar_cell_0.5_μm_thick_by_direct_absorption_percent": 0.0}, "structure": {"cell": {"a": 6.036, "c": 5.075}, "sites": [["K", "1a", 0, 0, 0], ["Tl", "1d", "1/3", "2/3", 0.5], ["Si", "1e", "2/3", "1/3", 0], ["F", "6l", 0.4367, 0.102, 0.8075]], "relaxed_in": "r²SCAN", "starting_structure": "a calculated one from the Alexandria database"}, "ground_state": {"method": "r²SCAN", "program": "dft", "energy_above_hull_meV_per_atom": 66, "magnetic_order": "none"}, "notes_on_the_results": {"notes": ["Every transition is moved up by 0.88 eV, which without the coupling would make the least direct gap 6.74 eV, as in HSE06. The coupling narrows r²SCAN's least direct gap by 0.35 eV, to 5.51 eV, which the shift makes 6.39 eV. It narrows r²SCAN's band gap by 0.35 eV, and the same change turns the 6.74 eV in HSE06 into 6.39 eV.", "Some polarisation reaches 1 per μm at 6.39 eV, and at 6.51 eV all of them do, a spread of 0.13 eV. By axis, it is first reached at 6.51 eV across c and 6.39 eV along c.", "Up to 13 eV, the mean ε₂, smoothed by 0.1 eV, has 5 peaks, of which the lowest in energy and the most prominent are 2.8 at 7.0 eV, 2.8 at 8.1 eV, 1.3 at 9.5 eV and 0.81 at 11.3 eV.", "Without the coupling, by the same functional and shift, absorption would reach 1 per μm at 6.75 eV, which is 0.01 eV above its band gap of 6.74 eV; the spread between polarisations would be 0.36 eV; the index at 589 nm would be 1.48; the Abbe number would be 52.9; a film's efficiency would be 0.0%."]}, "run_times": {"this_property": ["r²SCAN single point, 2 runs (9 atoms): 8 s (80 k-points) and 12 s (288 k-points) on 4 vCPUs (Intel Xeon).", "HSE06 single point with band energies (9 atoms, 36 k-points, bands at 3 k-points): 16 s on 16 vCPUs (AMD EPYC).", "r²SCAN+SOC single point with band energies (9 atoms, 80 k-points, with a search for the band edges over many further k-points): 12 s on 16 vCPUs (Intel Xeon).", "r²SCAN+SOC single point with independent-particle optics (9 atoms, 96 k-points, 12,000-point k-mesh for the optics, 138 bands): 16 min on 16 vCPUs (Intel Xeon).", "r²SCAN single point with independent-particle optics (9 atoms, 96 k-points, 12,000-point k-mesh for the optics, 69 bands): 2.2 min on 16 vCPUs (Intel Xeon).", "r²SCAN single point with independent-particle optics (9 atoms, 150 k-points, 69 bands, k·p interpolation between the k-points): 26 s on 4 vCPUs (Intel Xeon).", "Together these used 4.9 vCPU-hours."]}}